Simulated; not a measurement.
{"formula": "C22H28N6O8Zn", "space_group": "P-1", "property": "effective masses", "method": {"name": "r²SCAN+rVV10 without spin–orbit coupling or phonons, as the bare bands' conductivity masses, averaged over each edge's carriers at 300 K", "program": "The DFT code and BoltzTraP2 26.3.1"}, "notes": ["A carrier's mass is the harmonic mean over directions.", "The distance to the next band is the least at one k-point, among the states within 0.1 eV of the edge.", "Values are capped at 50 mₑ. A heavier mass is only rough, and the interpolation's noise can make it far too light.", "Coordinates of k are in the reciprocal axes of the conventional cell.", "The remaining notes are on the crystal's structure and ground state.", "The gap in r²SCAN+rVV10 is typically 20 to 30% too narrow, by our tests."], "caution": "Some of these results are doubtful; see the notes after them.", "structure": {"cell": {"a": 6.164, "b": 6.92, "c": 13.536, "alpha": 89.47, "beta": 81.11, "gamma": 75.9}, "sites": [["N", "2i", 0.1626, 0.9905, 0.8522], ["N", "2i", 0.2308, 0.9446, 0.6912], ["N", "2i", 0.4364, 0.8893, 0.7214], ["H", "2i", 0.0088, 0.3386, 0.075], ["H", "2i", 0.0797, 0.4385, 0.202], ["H", "2i", 0.0666, 0.8349, 0.4183], ["H", "2i", 0.1098, 0.9404, 0.2349], ["H", "2i", 0.1356, 0.068, 0.407], ["H", "2i", 0.2136, 0.2999, 0.9904], ["H", "2i", 0.2552, 0.3901, 0.3499], ["H", "2i", 0.307, 0.6556, -0.0153], ["H", "2i", 0.268, 0.7585, 0.5688], ["H", "2i", 0.3382, 0.734, 0.0904], ["H", "2i", 0.3468, 0.986, 0.5444], ["H", "2i", 0.3852, 0.3421, 0.4703], ["H", "2i", 0.4376, 0.7023, 0.3768], ["H", "2i", 0.5143, 0.8892, 0.868], ["Zn", "1a", 0, 0, 0], ["C", "2i", 0.0097, 0.9914, 0.4432], ["C", "2i", 0.0253, 0.5167, 0.7263], ["C", "2i", 0.0519, 0.4841, 0.546], ["C", "2i", 0.0684, 0.0048, 0.7694], ["C", "2i", 0.0753, 0.4578, 0.3591], ["C", "2i", 0.2192, 0.9184, 0.5861], ["C", "2i", 0.257, 0.4324, 0.7208], ["C", "2i", 0.2828, 0.3924, 0.5418], ["C", "2i", 0.3699, 0.4088, 0.8124], ["C", "2i", 0.3834, 0.3675, 0.6273], ["C", "2i", 0.3877, 0.9192, 0.8191], ["O", "2i", 0.143, 0.234, 0.0465], ["O", "2i", 0.2498, 0.4815, 0.8951], ["O", "2i", 0.2893, 0.7765, 0.0249], ["O", "2i", 0.4253, 0.6815, 0.1974]], "relaxed_in": "r²SCAN+rVV10", "starting_structure": "a measured one from the Crystallography Open Database"}, "values": {"electron_mass_mₑ": 4.0, "electron_masses_by_direction_mₑ": {"along a": 1.4, "at 18° from the normal to the ac plane": "over 50", "at 16° from the normal to the ab plane": "over 50"}, "electron_density_of_states_mass_mₑ": 6.2, "effective_density_of_conduction_states_at_300_K_per_cm3": 3.9e+20, "conduction_bottom_at": "zone-boundary point k = (0.5, 0, 0)", "distance_to_the_next_conduction_band_eV": 0.92, "hole_mass_mₑ": 7.8, "hole_masses_by_direction_mₑ": {"at 3° from b": 2.9, "at 11° from the normal to the bc plane": 28, "at 2° from the normal to the ab plane": "over 50"}, "hole_density_of_states_mass_mₑ": 7.2, "effective_density_of_valence_states_at_300_K_per_cm3": 4.8e+20, "valence_top_at": "zone-boundary point k = (0.5, 0, 0.5)", "distance_to_the_next_valence_band_eV": 0.24}, "ground_state": {"method": "r²SCAN+rVV10", "program": "dft", "energy_above_hull_meV_per_atom": 160, "magnetic_order": "none"}, "notes_on_the_results": {"notes": ["The conduction band comes within 0.02 eV of its bottom at the zone-boundary point k = (0.5, 0, 0.5) too.", "Electrons, whose edge lies at the zone-boundary point k = (0.5, 0, 0): 1.39 mₑ along a, 64 at 18° from the normal to the ac plane and 120 at 16° from the normal to the ab plane, with a harmonic mean of 4.04. Their band comes within 0.02 eV of that edge at the zone-boundary point k = (0.5, 0, 0.5), where the gap counts as direct. Their density-of-states mass, with all bands and valleys, is 6.25 mₑ. At the edge's own wavevector, the next band lies 0.92 eV higher. Among the states within 0.1 eV of the edge, that vertical distance is no smaller.", "Holes, whose edge lies at the zone-boundary point k = (0.5, 0, 0.5): 2.91 mₑ at 3° from b, 28.0 at 11° from the normal to the bc plane and 370 at 2° from the normal to the ab plane, with a harmonic mean of 7.84. Their density-of-states mass, with all bands and valleys, is 7.16 mₑ. At the edge's own wavevector, the next band lies 0.34 eV lower. Among the states within 0.1 eV of the edge, that vertical distance falls to about 0.24 eV.", "The remaining notes are on the crystal's structure and ground state.", "Its volume ends 6% smaller than in the measured structure from which it began. The calculation leaves out thermal and zero-point expansion."], "on_the_method": {"known_error": "We have no test on bands as narrow as its electrons' and holes', whose masses depend strongly on the functional, and whose real carriers often hop as small polarons."}}, "run_times": {"this_property": ["r²SCAN+rVV10 single point with band energies, 4 runs (65 atoms, 24 k-points): from 24 s (bands at 61 k-points) to 48 s (bands at 320 k-points) on 16 vCPUs (AMD EPYC), summing to 2.6 min.", "BoltzTraP2, band interpolation and Boltzmann transport (65 atoms, 4 bands, 315 irreducible k-points): 2 s on 4 vCPUs (Intel Xeon).", "Together these used 42 vCPU-minutes."]}}